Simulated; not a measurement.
{"formula": "Rb2Li2PdO4", "space_group": "C2/m", "property": "electric field gradients and quadrupole couplings", "method": {"name": "r²SCAN", "program": "dft", "known_error": "In our tests on 74 crystals, 83 quadrupole couplings of various elements lay typically 10% from the measured ones, and within 25% four times in five, though small ones can be far off."}, "notes": ["The gradients are for atoms at rest. Vzz is the tensor's principal value of largest size. A coupling is the size of eQVzz/h, for the isotope's tabulated quadrupole moment Q (Stone, IAEA, INDC(NDS)-0833, 2021). A site's number counts its element's sites in the structure's order.", "The remaining notes are on the crystal's structure and ground state.", "In our tests on compounds of Rh, Ir, Pd, Pt or Au with oxygen or a halogen, the gap in r²SCAN was typically 30 to 50% narrower than HSE06's, which may itself be too wide."], "structure": {"cell": {"a": 12.049, "b": 3.283, "c": 6.175, "beta": 108.02}, "sites": [["Rb", "4i", 0.1386, 0, 0.557], ["Li", "4i", 0.3236, 0, 1.0004], ["Pd", "2a", 0, 0, 0], ["O", "4i", 0.1809, 0, 0.1338], ["O", "4i", 0.4836, 0, 0.1957]], "relaxed_in": "r²SCAN", "starting_structure": "a calculated one from the Alexandria database"}, "values": {"sites": {"Rb": {"Vzz_1e21_V_per_m2": -8.42, "asymmetry": 0.16, "isotope": "87Rb", "quadrupole_coupling_size_MHz": 27.2, "highest_NQR_line_MHz": 13.7}, "Li": {"Vzz_1e21_V_per_m2": -0.27, "asymmetry": 0.17, "Vzz_axis": "along b", "isotope": "7Li", "quadrupole_coupling_size_MHz": 0.259, "highest_NQR_line_MHz": 0.13}, "Pd": {"Vzz_1e21_V_per_m2": null}, "O1": {"Vzz_1e21_V_per_m2": 14.3, "asymmetry": 0.19, "isotope": "17O", "quadrupole_coupling_size_MHz": 8.85, "highest_NQR_line_MHz": 2.64}, "O2": {"Vzz_1e21_V_per_m2": -14.3, "asymmetry": 0.48, "isotope": "17O", "quadrupole_coupling_size_MHz": 8.87, "highest_NQR_line_MHz": 2.55}}}, "ground_state": {"method": "r²SCAN", "program": "dft", "energy_above_hull_meV_per_atom": 4, "magnetic_order": "none"}, "notes_on_the_results": {"notes": ["In 10²¹ V/m², Vzz comes out as −10.6 (asymmetry 0.01) at Pd. That isn't given as a value, since it's what is left of large parts that cancel, on which our codes have disagreed."]}, "run_times": {"this_property": ["r²SCAN single point with electric field gradients (9 atoms, 384 k-points): 17 s on 4 vCPUs (Intel Xeon)."]}}